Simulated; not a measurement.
{"film": "amorphous In–Ga–Zn oxide (In:Ga:Zn = 2:1:3)", "defect": "an oxygen vacancy", "method": "Plane-wave PAW DFT in VASP 6.6.1, with the potentials In_d, Ga_d_GW, Zn, O and H, at 450 eV, in a periodic amorphous cell of about 72 metal atoms, made self-consistent at the one k-point (¼, ¼, ¼). Each run begins with a rough one in PBEsol, which in a charged cell gives a BRMIX warning, as it starts from neutral atoms. Every run is a single point at a structure that r²SCAN relaxed in our DFT code, in a cell that a learned potential had quenched. A defect's structure is a minimum from a search about one site. It needn't be the lowest there, nor its charge the stable one. The cell has one defect for about 100 O, and a uniform background cancels any charge. Its O are matched to the perfect film's by the least movement, which also names any vacant site, and a distance from the defect is from the nearest of that site and its H. r²SCAN and LAK are meta-GGAs, and HSE06 is a screened hybrid. A shift is a core electron's binding energy, as XPS sees it, less its element's mean in the perfect cell. An initial-state shift has no hole, and is that of the depth of r²SCAN's 1s level, for the metals too. A shift with the hole comes from the cost in total energy of taking an electron from one atom's O 1s, In 3d, Ga 2p or Zn 2p shell and out of the cell, while the valence electrons relax, without spin, and the atoms and the other core electrons are held. That cost less the 1s level's depth is set against its mean over eight O, or two atoms of that metal, drawn at random from the perfect cell, and the difference is added to the initial-state shift. A defect's cell is aligned with the perfect one on the levels of the half of the atoms that lie furthest from the defect. The atoms described are any hydroxyl's O, the nearest metal to any H on metal and, where electrons are trapped, the nearby metal or pair of metals whose spheres gain most s electrons in r²SCAN. Beside an H, those must also match the metals that hold the electrons in our DFT code. If that leaves no O or no metal, the most changed one is added, which is that within 4 Å whose 1s level the defect moves most, up or down. In, Ga and Zn count as bonded to O within 2.65, 2.35 and 2.5 Å, and to H within 2.45, 2.2 and 2.25, and H to O within 1.3.", "film's_making": "The film is modelled by 7 cubic, periodic and stoichiometric cells of 162 atoms, with no surface and no hydrogen of their own. A learned potential cooled each from a melt, at 10 K/ps from 1,900 to 700 K, at no pressure. 3 more of this film's cells were dropped for beginning to crystallise. r²SCAN relaxed the cells to zero pressure, though a cube keeps a shear stress of about 1 GPa, and aged them: it put a vacancy (neutral, and +2) or a proton at each O, or a hydride beside each metal atom, relaxed, undid that and relaxed again, and kept any form that was over 0.04 eV lower with no O–O or metal–metal bond. A wider search can still find lower ones. A sputtered or ALD film isn't made so, and its structure may differ.", "known_errors": "An initial-state shift can have the wrong sign beside a defect: in our first 450 or so defects, r²SCAN's hole added 0.4 to 1.0 eV at a hydroxyl, and took 0.3 to 1.0 eV from a metal with trapped electrons, 0.2 ± 0.1 from a hydride's metal and 0.1 ± 0.2 from an O beside a vacancy. Beside a charged defect that was alone, with no free carriers, the shifts would be roughly 0.2 eV higher for each positive charge and lower for each negative one, which can be 100% of them, and that isn't added. The few drawn atoms leave the zero of the shifts with a hole unsure by about 0.04 eV, or 8% of a shift of 0.5 eV. In five defects' cells, a cutoff of 600 eV or four k-points moved r²SCAN's shifts by at most 0.01 eV, or 2% of their mean size. Between gases, such shifts were within about 5% of those of PySCF with all electrons, though each metal had only two or three gases. No larger cell was tried, and no second code has repeated a film.", "lab_check": "Against hydroxyls' measured O 1s shifts in eight crystalline hydroxides and oxyhydroxides, r²SCAN's were 14% (0.16 eV) off on average, mostly too small, which passes our bar of 25%. LAK's and HSE06's were 12% off. In amorphous InGaZnO₄, ZnGa₂O₄ and ZnAl₂O₄, seven separations of O 1s from a metal's line, less the same in that metal's own oxide, were 92% (0.23 eV) off in r²SCAN, which misses that bar, though the sources themselves scatter by 0.1 to 0.3 eV. The shifts of metal–metal bonds in GaSe and InSe had the right sign and were 33% too small, but are too few for a test. No shift at a vacancy or a hydride was checked.", "series": "XPS shifts: oxygen vacancies in amorphous In–Ga–Zn oxide (In:Ga:Zn = 2:1:3)", "cell": {"name": "cell 1, site 152", "atoms_with_no_defect": "In24 Ga12 Zn36 O90", "side_Å": 12.56, "film's_density_g/cm³": 6.06}, "charge": "+2", "metals_about_the_vacant_site_in_the_perfect_film": "In2GaZn", "atoms_within_4_Å_of_the_defect_or_described_below,_by_their_numbers_in_this_cell,_xyz_in_Å": "the vacant site: 0.00 0.00 0.00; O 102: -2.07 -0.95 0.70; In 5: -0.78 -2.31 -0.23; In 23: -2.06 1.14 0.77; O 140: 0.36 -1.90 1.68; Zn 61: 1.13 -0.32 2.31; Ga 32: 1.72 0.84 -1.99; O 92: 1.43 2.21 -0.91; O 95: 0.32 -2.05 -1.93; Zn 52: 1.31 2.43 1.00; O 111: -0.70 2.77 0.83; O 141: -2.34 1.02 -1.59; O 127: 2.64 -0.59 -1.33; O 104: 2.51 0.77 1.61; O 152: 0.53 0.43 -3.30; Zn 45: -1.39 0.03 -3.07; Zn 63: 3.42 -0.51 0.39; O 129: -1.69 1.32 2.89; Zn 44: 2.26 -2.33 -2.07", "about_this_form": ["The perfect film here is a lower form of the cell, to which the search for this defect led, though the drawn atoms are the first form's."], "atoms": [{"line": "O 1s of atom 140", "is": "the most changed O within 4 Å", "neighbours_(and_how_many_O_each_metal_has)": "Zn at 1.87 Å (3 O), In at 2.17 Å (6 O), In at 2.20 Å (5 O), In at 2.25 Å (5 O)", "from_the_defect_Å": 2.56, "in_the_perfect_film": "Zn at 1.92 Å (4 O), In at 2.10 Å (6 O), In at 2.15 Å (6 O), In at 2.25 Å (6 O)", "moved_from_there_Å": 0.15, "initial-state_shift_in_r²SCAN_eV": 0.89, "of_which_the_change_from_the_perfect_film_eV": 0.75, "shift_with_the_hole_eV": {"r²SCAN": 0.81, "LAK": 0.83, "HSE06": 0.86}}, {"line": "Zn 2p of atom 61", "is": "the most changed metal within 4 Å", "neighbours": "O at 1.87, 1.89 and 1.90 Å; nearest metal Zn at 3.00 Å", "from_the_defect_Å": 2.59, "in_the_perfect_film": "O at 1.92, 1.94, 2.04 and 2.12 Å; nearest metal Zn at 2.88 Å", "moved_from_there_Å": 0.47, "initial-state_shift_in_r²SCAN_eV": 1.17, "of_which_the_change_from_the_perfect_film_eV": 0.77, "shift_with_the_hole_eV": {"r²SCAN": 1.15, "LAK": 1.16, "HSE06": 1.24}}], "other_atoms_within_4_Å": {"columns": "the atom (and its neighbours), its distance from the defect in Å, its initial-state shift in r²SCAN, and the change in that from the perfect film, in eV", "rows": ["O 102 (In3, was In4) 2.39 -0.18 0.30", "In 5 (5 O, was 6 O) 2.45 -0.09 0.24", "In 23 (5 O, was 6 O) 2.48 0.23 0.23", "Ga 32 (4 O) 2.76 -0.56 0.19", "O 92 (GaZn2) 2.78 -0.78 0.53", "O 95 (InGaZn) 2.83 0.15 0.25", "Zn 52 (5 O) 2.94 -0.21 0.08", "O 111 (In2Zn2) 2.98 -0.09 0.26", "O 141 (InGaZn2) 3.01 0.30 0.01", "O 127 (GaZn2, was GaZn3) 3.01 -0.36 -0.14", "O 104 (Zn4) 3.08 0.67 0.39", "O 152 (InGaZn) 3.37 -0.15 0.17", "Zn 45 (4 O) 3.38 0.03 0.01", "Zn 63 (4 O) 3.47 -0.10 -0.07", "O 129 (InGaZn) 3.60 -0.64 0.10", "Zn 44 (4 O) 3.85 -0.15 -0.03"]}, "initial-state_shifts_in_r²SCAN_of_the_cell's_89_O": {"mean_change_from_the_perfect_film_of_the_10_within_4_Å_eV": 0.26, "greatest_eV": {"here": 0.89, "at_the_same_sites_in_the_perfect_film": 0.74}, "number_over_+0.8_eV": {"here": 1, "at_the_same_sites_in_the_perfect_film": 0}}, "rough_addition_to_the_shifts_beside_the_defect_if_it_were_alone,_with_no_background_or_free_carriers,_as_a_point_charge_in_the_film's_calculated_static_permittivity_eV": 0.37, "mean_seconds_for_one_hole_on_16_vCPUs,_with_the_last_two_starting_from_r²SCAN's_orbitals": {"the start in PBEsol": 188, "r²SCAN": 322, "LAK": 428, "HSE06": 2588}, "run_times": ["r²SCAN ground state, with core levels and field gradients, in VASP, 2 runs (161 to 162 atoms): 644 to 710 s each on 16 vCPUs (AMD EPYC, Intel Xeon).", "single points with a core hole in r²SCAN, then LAK, then HSE06, in VASP, 2 runs (161 atoms): 2,663 to 4,390 s each on 16 vCPUs (AMD EPYC).", "LAK ground state, with core levels and field gradients, in VASP (161 atoms): 580 s on 16 vCPUs (Intel Xeon).", "HSE06 ground state, with core levels and field gradients, in VASP (161 atoms): 3,121 s on 16 vCPUs (Intel Xeon)."]}